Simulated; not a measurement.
{"material": "amorphous SiO₂/largely crystalline HfO₂ with an oxide layer of 75% Ga and 25% Y", "family": "dipole layers between amorphous silica and largely crystalline hafnia", "design": {"dopant": "Ga", "codopant": "Y", "share": 25}, "added_cations_1e14_per_cm2": {"Ga": 5.44, "Y": 1.81}, "method": "Learned potentials made this structure. NEP89 quenched the two films, and PET-MAD relaxed them, and then, with every mass set to 25 u, melted the middle of the stack at 5000 K, held it at 3200 K for 4.5 ps, cooled it to 1400 K in 9 ps and then to 100 K, and relaxed it. r²SCAN at 500 eV (PAW, Γ point, dipole correction) then relaxed it for up to 12 steps, towards 0.12 eV/Å. Atoms tagged 0 stayed where the potentials put them, and those tagged 2 moved as one body. The undoped stacks' and crystalline oxides' values were calculated beforehand in the DFT code, with the same PAW files. A threshold shift is the vacuum step of a blank, which is the same stack with a layer of HfO₂, less this stack's.", "check_against_measurements": "This method missed its check: for six elements, differences between mean shifts were 0.32 V off, where 0.25 was allowed and predicting no change gives 0.44. That supports a large change's direction, and not its size. The other quantities are unchecked. No measured shift was compared for Ga. Measured with Y alone, in other stacks: −0.14 V for 0.1 nm of its oxide, and −0.22 V for 0.7 nm (Zheng et al., IEEE Transactions on Electron Devices, 2022).", "limits": "There is no silicon channel, gate metal or fixed charge, and the layer was put at the interface by hand. The potentials have no explicit long-range electrostatics. PET-MAD's energies favour large dipoles more than r²SCAN's do, so it probably exaggerates differences between layers. The slab's free faces can set its gap. The melt's height is fixed by an assumed volume for each oxide, which the added thickness mostly repeats.", "note": "This is one small glass. Its step scatters from glass to glass by 0.6 to 1.2 V, depending on the layer, so only the mean of many is a prediction. A state's shares are as the DFT code divides it among the atoms, and another division would give other shares.", "zero_of_the_shifts": "The blank only adds HfO₂ to HfO₂, which should shift nothing, yet its vacuum step lies 0.26 ± 0.05 V from that of the stack with no layer, for an unknown cause. So the zero of these shifts is unsure by about that much, and those from the blank were mostly more negative than the measured ones. This layer's mean shift is negative from the blank and positive from the stack with no layer, so the calculation doesn't show which way it moves a threshold.", "threshold_shift_of_all_cells_V": {"mean": -0.03, "standard_error": 0.063, "cells": 128, "mean_from_the_stack_with_no_layer": 0.234}, "r2SCAN": {"vacuum_step_hafnia_less_silica_eV": -2.852, "slab_gap_eV": 3.559, "highest_filled_state_shares": {"O": 0.96, "Si": 0.03, "Hf": 0.0, "Ga": 0.01, "Y": 0.0}, "lowest_empty_state_shares": {"O": 0.53, "Si": 0.02, "Hf": 0.19, "Ga": 0.24, "Y": 0.02}, "threshold_shift_V": 1.562, "largest_force_left_eV_per_angstrom": 0.117, "dopants": {"Ga": {"effective_coordination_number": 4.24, "oxygen_bond_angstrom": 1.879, "share_of_its_oxygens_on_Si": 0.57, "share_of_its_oxygens_on_Hf": 0.48}, "Y": {"effective_coordination_number": 5.34, "oxygen_bond_angstrom": 2.28, "share_of_its_oxygens_on_Si": 0.45, "share_of_its_oxygens_on_Hf": 0.64}}, "Si_O_Si_bridges": 40, "oxygens_on_one_Si": 16, "O_O_bonds": 0}, "structure_from_the_learned_potentials": {"cell_angstrom": [10.5, 10.5, 29.0], "elements": "O Si O Si O O O Si Si Si Si O O O O O O O Si O O O O O O O O Si Si O O O Si Si Si Si O O O O O Si O Si Si O O Si O O O Si Si Si O O Si O O O O O O O O O O Si Si O O Si O O O Hf Hf O O O O Hf Hf O O Hf O O O Hf Hf O Hf O O O O O O Hf Hf Hf O Hf Hf O O O O O O O O O Hf Hf Hf O O O O Hf Hf O O O Hf O O Hf O Hf Hf O Hf O O O O Hf O O O O Ga O O Ga Y O O O Ga Ga Y Ga O O O O O Ga O O", "tags": "00011100100010000111001100100010110000110000111000011111110011111011111012211122112222122111112111222211121111111112222122222211112121212212222211111111111111111111", "positions_angstrom": [[5.39, 8.342, 6.043], [2.246, 3.444, 6.127], [2.34, 6.485, 8.111], [2.414, 0.212, 13.348], [8.716, 4.848, 10.851], [8.307, 9.57, 13.281], [1.194, 2.421, 5.409], [0.856, 8.887, 6.625], [7.232, 4.537, 10.229], [4.861, 2.137, 6.741], [2.404, 6.354, 6.482], [0.125, 1.775, 7.734], [9.945, 9.166, 10.463], [1.341, 10.381, 6.188], [5.27, 7.155, 8.358], [6.27, 3.005, 6.753], [5.158, 4.375, 8.602], [3.669, 3.106, 10.636], [2.418, 2.193, 11.162], [7.04, 7.364, 12.758], [3.773, 2.955, 5.834], [7.704, 4.504, 8.637], [9.678, 1.084, 12.173], [4.435, 6.828, 12.57], [3.962, 6.274, 6.113], [1.108, 8.76, 8.223], [2.129, 7.964, 10.525], [6.443, 4.4, 7.606], [5.823, 9.786, 6.656], [7.312, 9.922, 6.068], [7.771, 10.499, 10.765], [1.628, 7.661, 5.887], [5.78, 6.993, 11.754], [5.025, 4.368, 15.979], [0.986, 2.712, 8.714], [5.941, 8.342, 9.214], [6.418, 5.698, 6.614], [5.719, 9.681, 8.285], [3.006, 0.966, 12.03], [1.773, 9.321, 12.96], [4.353, 1.982, 8.292], [0.433, 1.247, 6.231], [5.031, 0.62, 6.183], [8.786, 10.09, 6.62], [0.136, 2.056, 13.045], [5.431, 8.232, 10.728], [5.963, 8.894, 14.624], [1.553, 7.498, 9.124], [9.752, 8.802, 6.357], [9.444, 0.815, 5.768], [1.853, 4.984, 5.792], [0.686, 5.874, 13.149], [10.238, 5.171, 10.299], [7.299, 8.456, 13.915], [9.8, 2.791, 14.192], [1.236, 2.826, 12.108], [8.175, 0.421, 12.279], [6.313, 3.127, 10.352], [0.121, 3.906, 9.361], [8.699, 10.322, 8.236], [7.591, 8.267, 9.354], [6.288, 5.703, 10.88], [5.0, 5.605, 14.999], [0.18, 6.532, 9.524], [1.64, 1.742, 9.824], [2.088, 3.343, 7.726], [0.565, 5.213, 11.712], [8.58, 9.543, 9.692], [4.854, 3.056, 9.512], [4.484, 2.973, 15.254], [7.129, 1.381, 13.008], [5.295, 6.881, 6.756], [3.515, 2.166, 17.881], [7.782, 0.465, 23.587], [7.454, 9.215, 21.774], [4.894, 5.707, 19.389], [7.314, 0.46, 17.824], [8.964, 2.618, 17.68], [10.223, 0.47, 23.536], [4.925, 9.222, 21.577], [3.682, 0.431, 19.777], [2.256, 3.894, 18.178], [1.091, 3.965, 22.062], [2.531, 3.964, 23.589], [4.972, 7.47, 23.536], [8.928, 5.715, 23.162], [3.617, 0.161, 14.449], [7.782, 3.965, 23.591], [2.204, 2.215, 21.774], [9.943, 2.314, 19.458], [7.717, 7.316, 17.351], [3.434, 7.875, 15.618], [7.5, 3.987, 18.123], [6.158, 0.328, 19.807], [2.532, 0.464, 23.588], [6.37, 2.225, 18.12], [8.942, 7.679, 18.846], [0.872, 4.051, 19.84], [7.454, 2.216, 21.775], [3.676, 5.714, 23.163], [3.677, 9.214, 23.162], [6.341, 3.967, 22.064], [6.605, 8.985, 17.813], [10.218, 5.768, 19.371], [10.181, 9.201, 19.519], [2.204, 9.215, 21.774], [6.534, 5.912, 18.011], [1.058, 9.23, 18.029], [4.153, 4.73, 17.35], [8.877, 4.158, 19.666], [3.618, 7.194, 18.86], [1.0, 2.166, 18.244], [3.657, 9.43, 17.681], [8.241, 7.817, 15.226], [4.826, 2.22, 19.485], [1.09, 0.465, 22.063], [8.928, 2.216, 23.164], [10.223, 3.97, 23.533], [10.177, 2.222, 21.578], [9.134, 5.555, 17.366], [7.782, 7.465, 23.588], [1.092, 7.465, 22.06], [8.927, 9.215, 23.163], [2.532, 7.464, 23.586], [10.176, 9.224, 21.577], [10.175, 5.724, 21.577], [4.947, 9.174, 19.382], [0.72, 7.46, 20.01], [5.923, 7.476, 20.008], [2.32, 7.743, 17.37], [2.204, 5.714, 21.774], [2.23, 0.445, 18.389], [6.341, 7.465, 22.062], [8.934, 0.321, 19.057], [6.341, 0.465, 22.062], [5.342, 0.528, 16.285], [7.454, 5.714, 21.776], [10.223, 7.47, 23.533], [1.352, 5.845, 17.994], [3.677, 2.214, 23.164], [4.926, 2.221, 21.58], [4.972, 3.969, 23.535], [4.972, 0.467, 23.534], [4.925, 5.724, 21.579], [0.21, 5.422, 16.21], [0.588, 7.342, 16.09], [6.171, 4.0, 19.842], [3.683, 1.492, 15.988], [6.719, 1.904, 14.972], [1.163, 1.119, 13.973], [2.1, 5.82, 13.864], [2.0, 0.808, 16.384], [3.719, 6.579, 14.177], [9.988, 7.565, 14.643], [0.033, 1.915, 16.04], [4.538, 9.422, 15.605], [3.625, 4.004, 19.72], [0.068, 7.439, 12.889], [6.627, 3.946, 16.177], [10.089, 5.608, 14.4], [8.205, 0.72, 16.092], [0.796, 8.668, 11.567], [1.14, 3.859, 16.347], [0.82, 0.432, 19.984]]}, "structure_after_r2SCAN": {"cell_angstrom": [10.5, 10.5, 29.0], "elements": "O Si O Si O O O Si Si Si Si O O O O O O O Si O O O O O O O O Si Si O O O Si Si Si Si O O O O O Si O Si Si O O Si O O O Si Si Si O O Si O O O O O O O O O O Si Si O O Si O O O Hf Hf O O O O Hf Hf O O Hf O O O Hf Hf O Hf O O O O O O Hf Hf Hf O Hf Hf O O O O O O O O O Hf Hf Hf O O O O Hf Hf O O O Hf O O Hf O Hf Hf O Hf O O O O Hf O O O O Ga O O Ga Y O O O Ga Ga Y Ga O O O O O Ga O O", "tags": "00011100100010000111001100100010110000110000111000011111110011111011111012211122112222122111112111222211121111111112222122222211112121212212222211111111111111111111", "positions_angstrom": [[5.39, 8.342, 6.043], [2.246, 3.444, 6.127], [2.34, 6.485, 8.111], [2.487, 0.224, 13.314], [8.733, 4.829, 10.857], [8.274, 9.596, 13.232], [1.194, 2.421, 5.409], [0.856, 8.887, 6.625], [7.249, 4.526, 10.22], [4.861, 2.137, 6.741], [2.404, 6.354, 6.482], [0.125, 1.775, 7.734], [9.936, 9.163, 10.464], [1.341, 10.381, 6.188], [5.27, 7.155, 8.358], [6.27, 3.005, 6.753], [5.158, 4.375, 8.602], [3.674, 3.132, 10.62], [2.437, 2.207, 11.131], [7.044, 7.347, 12.727], [3.773, 2.955, 5.834], [7.704, 4.504, 8.637], [9.722, 1.018, 12.108], [4.421, 6.776, 12.454], [3.962, 6.274, 6.113], [1.108, 8.76, 8.223], [2.161, 7.98, 10.507], [6.443, 4.4, 7.606], [5.823, 9.786, 6.656], [7.312, 9.922, 6.068], [7.753, 10.481, 10.71], [1.628, 7.661, 5.887], [5.796, 6.986, 11.703], [5.273, 4.505, 15.828], [0.986, 2.712, 8.714], [5.941, 8.342, 9.214], [6.418, 5.698, 6.614], [5.719, 9.681, 8.285], [3.044, 0.988, 11.994], [1.814, 9.34, 12.942], [4.353, 1.982, 8.292], [0.433, 1.247, 6.231], [5.031, 0.62, 6.183], [8.786, 10.09, 6.62], [0.144, 2.015, 12.975], [5.456, 8.265, 10.734], [6.034, 8.767, 14.69], [1.553, 7.498, 9.124], [9.752, 8.802, 6.357], [9.444, 0.815, 5.768], [1.853, 4.984, 5.792], [0.76, 5.894, 13.078], [10.245, 5.173, 10.286], [7.332, 8.436, 13.868], [9.76, 2.732, 14.116], [1.243, 2.819, 12.082], [8.191, 0.412, 12.195], [6.32, 3.125, 10.353], [0.121, 3.906, 9.361], [8.699, 10.322, 8.236], [7.595, 8.239, 9.334], [6.318, 5.712, 10.834], [5.165, 5.763, 14.889], [0.179, 6.545, 9.532], [1.649, 1.733, 9.813], [2.088, 3.343, 7.726], [0.62, 5.191, 11.674], [8.582, 9.516, 9.66], [4.864, 3.054, 9.502], [4.775, 3.11, 15.093], [7.194, 1.445, 12.888], [5.295, 6.881, 6.756], [3.8, 2.276, 17.713], [8.009, 0.571, 23.397], [7.68, 9.321, 21.584], [5.092, 5.811, 19.208], [7.48, 0.525, 17.632], [9.269, 2.833, 17.488], [10.449, 0.576, 23.346], [5.152, 9.327, 21.388], [3.925, 0.514, 19.584], [2.499, 3.973, 18.007], [1.318, 4.07, 21.873], [2.758, 4.069, 23.399], [5.199, 7.575, 23.346], [9.154, 5.821, 22.973], [3.75, 0.182, 14.354], [8.008, 4.07, 23.402], [2.431, 2.32, 21.585], [10.162, 2.426, 19.272], [7.909, 7.42, 17.216], [3.479, 7.921, 15.485], [7.752, 4.125, 17.976], [6.39, 0.432, 19.622], [2.759, 0.57, 23.399], [6.668, 2.343, 17.962], [9.153, 7.829, 18.68], [1.094, 4.168, 19.651], [7.681, 2.322, 21.586], [3.903, 5.82, 22.974], [3.904, 9.319, 22.973], [6.568, 4.072, 21.874], [6.778, 9.063, 17.672], [10.444, 5.875, 19.206], [10.398, 9.336, 19.326], [2.431, 9.321, 21.584], [6.748, 6.022, 17.882], [1.285, 9.371, 17.83], [4.405, 4.833, 17.218], [9.093, 4.26, 19.553], [3.851, 7.366, 18.714], [1.258, 2.26, 18.112], [3.91, 9.544, 17.426], [8.364, 7.843, 15.127], [5.091, 2.326, 19.298], [1.317, 0.571, 21.874], [9.154, 2.321, 22.974], [10.449, 4.076, 23.343], [10.403, 2.328, 21.389], [9.346, 5.669, 17.269], [8.009, 7.57, 23.398], [1.318, 7.571, 21.871], [9.154, 9.32, 22.973], [2.758, 7.569, 23.397], [10.402, 9.33, 21.387], [10.402, 5.83, 21.388], [5.165, 9.234, 19.194], [0.952, 7.578, 19.806], [6.157, 7.571, 19.836], [2.461, 7.817, 17.218], [2.431, 5.819, 21.584], [2.485, 0.557, 18.201], [6.568, 7.571, 21.873], [9.164, 0.46, 18.848], [6.568, 0.57, 21.872], [5.653, 0.663, 16.099], [7.681, 5.82, 21.587], [10.45, 7.576, 23.344], [1.606, 5.932, 17.826], [3.904, 2.32, 22.975], [5.153, 2.326, 21.39], [5.198, 4.075, 23.346], [5.199, 0.572, 23.345], [5.152, 5.829, 21.389], [0.404, 5.489, 16.078], [0.688, 7.428, 15.996], [6.386, 4.112, 19.673], [4.002, 1.615, 15.794], [7.153, 2.127, 14.824], [1.203, 1.119, 13.921], [2.154, 5.847, 13.839], [2.288, 1.004, 16.227], [3.785, 6.63, 14.095], [10.096, 7.605, 14.546], [0.261, 1.984, 15.931], [4.662, 9.502, 15.57], [3.839, 4.107, 19.566], [0.134, 7.451, 12.803], [6.883, 4.138, 16.034], [10.165, 5.632, 14.332], [8.508, 0.804, 15.995], [0.839, 8.715, 11.518], [1.355, 3.946, 16.19], [1.065, 0.523, 19.806]]}, "run_times": ["melt and quench of 2 cells with the learned potential PET-MAD, 64 runs (164 atoms): 2,656 to 9,174 s each on 4 vCPUs (AMD EPYC, Intel Xeon).", "r²SCAN relaxation, 128 runs (164 atoms): 116 to 869 s each on 16 vCPUs (AMD EPYC, Intel Xeon).", "HSE06 single point, 4 runs (164 atoms): 796 to 1,583 s each on 16 vCPUs (Intel Xeon)."]}